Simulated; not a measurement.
{"formula": "NdRh3Si2", "space_group": "Imma", "property": "orbital make-up of the electronic states", "method": {"name": "r²SCAN, with Löwdin's projections of the states", "program": "our DFT code", "known_error": "In our tests on 61 crystals, our DFT code and VASP agreed within 0.05 eV on a centre and 1 point on a share nine times in ten, but another choice of orbitals often changes a share by 10 to 60% of itself, and typically moves a centre by 0.1 eV, or by 0.3 for an early metal's d and 0.7 for a metal's p."}, "notes": ["Our DFT code projects the states on free atoms' orbitals, made orthogonal by Löwdin's method, and our own script averages over energy, so counts and shares are approximate.", "A shell's centre is the mean energy of the middle 80% of its filled states, over all its element's atoms, and its marks are the means around their 10% and 90% points. Its count includes its share of the bonds, so a formally empty shell has one too.", "Energies are from the Fermi level, and states are counted down to −12 eV, or −17 for Nd 5d and Si 3p. A shell may have gaps between its marks, so its centre is a mean and needn't be a level. Weight in a distant band can pull a mark far out, and the centre too.", "Densities of states are of both spins, and are converged to about 5%, except beside narrow peaks and in dips. Those at the Fermi level are averaged over about 0.1 eV, so beside a steep edge they take in its tail.", "The rest of the states lies in shells that aren't named, such as most elements' outer s, or in no orbital, as between the atoms. Most metals' empty p shells aren't projected on, so their neighbours' counts and shares take in part of that weight.", "The d shell of Nd is wide enough to take in part of the neighbours' states, so its weight in the filled states and at the Fermi level can be too high.", "The remaining notes are on the crystal's structure and ground state.", "Nd is calculated as trivalent, with its 4f electrons held in the core, so their moment and levels are left out. Its PAW file is pslibrary's, regenerated with an added f projector that was set by agreement with VASP."], "caution": "The crystal's structure or ground state is in some doubt; see the notes after the results.", "values": {"filled_shells": {"Nd 5d": {"electrons_per_atom": 2.1, "centre_eV": -2.91, "lower_mark_eV": -6.9, "upper_mark_eV": -0.7}, "Rh 4d": {"electrons_per_atom": 8.4, "centre_eV": -3.07, "lower_mark_eV": -5.5, "upper_mark_eV": -1.3}, "Si 3p": {"electrons_per_atom": 2.7, "centre_eV": -4.19, "lower_mark_eV": -6.7, "upper_mark_eV": -1.1}}, "states_at_the_fermi_level_per_eV_per_atom": 0.16, "mean_states_per_eV_per_atom_in_ranges_from_the_fermi_level": {"−1.5 to 0 eV": 0.55, "−0.3 to 0 eV": 0.26, "0 to 0.3 eV": 0.12, "0 to 1.5 eV": 0.5}, "shares_at_the_fermi_level_percent": {"Rh 4d": 43, "Si 3p": 23, "Nd 5d": 19, "the rest": 15}, "states_at_the_fermi_level_per_eV_per_atom_of_its_element": {"Nd 5d": 0.18, "Rh 4d": 0.14, "Si 3p": 0.11}}, "structure": {"cell": {"a": 7.145, "b": 9.707, "c": 5.584}, "sites": [["Nd", "4e", 0, 0.25, 0.712], ["Rh", "4c", 0.25, 0.25, 0.25], ["Rh", "8f", 0.2834, 0, 0], ["Si", "8h", 0, 0.0778, 0.1979]], "relaxed_in": "r²SCAN", "starting_structure": "a calculated one from the Materials Project"}, "ground_state": {"method": "r²SCAN", "program": "our DFT code", "energy_above_hull_meV_per_atom": 0, "magnetic_order_without_4f_moments": "none"}, "notes_on_the_results": {"notes": ["Within 1.5 eV of the Fermi level the density of states, per eV and atom and averaged over about 0.1 eV, is highest (1.18) at the lower end of that range. Within 1.5 eV of the Fermi level it is lowest (0.11) at +0.20 eV.", "The remaining notes are on the crystal's structure and ground state.", "Learned potentials relaxed some other structures of this formula and put them higher, and DFT didn't calculate them, so one may still be lower."]}, "run_times": {"this_property": ["Our DFT code, r²SCAN single point with density of states (12 atoms, 8×8×8 k-mesh, 15×15×15 k-mesh for the density of states): 47 s on 16 vCPUs (AMD EPYC)."]}}